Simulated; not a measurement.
{"formula": "BaZnO2", "space_group": "Pna2_1", "property": "orbital make-up of the electronic states", "method": {"name": "r²SCAN, with Löwdin's projections of the states", "program": "our DFT code", "known_error": "In our tests on 61 crystals, our DFT code and VASP agreed within 0.05 eV on a centre and 1 point on a share nine times in ten, but another choice of orbitals often changes a share by 10 to 60% of itself, and typically moves a centre by 0.1 eV, or by 0.3 for an early metal's d and 0.7 for a metal's p."}, "notes": ["Our DFT code projects the states on free atoms' orbitals, made orthogonal by Löwdin's method, and our own script averages over energy, so counts and shares are approximate.", "A shell's centre is the mean energy of the middle 80% of its filled states, over all its element's atoms, and its marks are the means around their 10% and 90% points. Its count includes its share of the bonds, so a formally empty shell has one too.", "What a shell has below the lowest energy that is counted, as in the 2s bands of N, O and F, is left out, so its count can be short.", "In our tests against measurement (in arXiv:1505.05245 and arXiv:2007.11150), r²SCAN put the d states of Zn and Cd 1.6 to 3.2 eV too high.", "Energies are from the valence-band top, and states are counted down to −12 eV, or −17 for Ba 5p and Zn 3d. A shell may have gaps between its marks, so its centre is a mean and needn't be a level. Weight in a distant band can pull a mark far out, and the centre too.", "The shares of the highest filled and the lowest empty state are means over any states that are degenerate with them. Those within 0.3 eV can differ, since a flatter band nearby can outweigh that state.", "The empty d shell of Ba is projected on for the shares, and not for the counts.", "The d shell of Ba is wide enough to take in part of the neighbours' states, so its weight in the filled states can be too high.", "These states are calculated without spin–orbit coupling, which would split Ba 5p.", "The remaining notes are on the crystal's structure and ground state.", "The gap in r²SCAN is typically 20 to 30% too narrow, by our tests."], "caution": "Some of these results are doubtful; see the notes after them.", "values": {"filled_shells": {"Ba 5p": {"electrons_per_atom": 5.8, "centre_eV": -11.09, "lower_mark_eV": -11.5, "upper_mark_eV": -10.2}, "Zn 3d": {"electrons_per_atom": 9.9, "centre_eV": -4.48, "lower_mark_eV": -5.2, "upper_mark_eV": -2.2}, "O 2p": {"electrons_per_atom": 5.4, "centre_eV": -1.69, "lower_mark_eV": -4.8, "upper_mark_eV": -0.3}}, "shares_within_0.3_eV_of_the_valence_band_top_percent": {"O 2p": 79, "Zn 3d": 14, "Ba 5d": 3, "the rest": 4}, "shares_within_0.3_eV_of_the_conduction_band_bottom_percent": {"O 2p": 8, "Ba 5d": 3, "the rest": 89}, "shares_of_the_highest_filled_state_percent": {"O 2p": 80, "Zn 3d": 15, "Ba 5d": 2, "the rest": 3}, "shares_of_the_lowest_empty_state_percent": {"O 2p": 5, "Ba 5d": 3, "the rest": 92}}, "structure": {"cell": {"a": 6.34, "b": 7.34, "c": 5.863}, "sites": [["Ba", "4a", 0.1419, 0.1114, 0], ["Zn", "4a", 0.0762, 0.633, 0.0057], ["O", "4a", 0.0027, 0.4168, 0.8245], ["O", "4a", 0.1166, 0.1587, 0.4446]], "relaxed_in": "r²SCAN", "starting_structure": "a calculated one from the Alexandria database"}, "ground_state": {"method": "r²SCAN", "program": "our DFT code", "energy_above_hull_meV_per_atom": 79, "magnetic_order": "none"}, "notes_on_the_results": {"notes": ["The highest energy at which Ba 5p holds most of the states is −10.62 eV, and the next band begins 5.35 eV above that.", "The rest of the states lies in shells that aren't named, such as most elements' outer s, or in no orbital, as between the atoms. At the conduction-band bottom it is so large that the named shells are a poor description. Most metals' empty p shells aren't projected on, so their neighbours' counts and shares take in part of that weight.", "The remaining notes are on the crystal's structure and ground state.", "The crystal lies 79 meV per atom above another structure of this formula, a measured one (COD 1540010) in space group P3_121."]}, "run_times": {"this_property": ["Our DFT code, r²SCAN single point with density of states, 2 runs (16 atoms, 80 k-points, 720-point k-mesh for the density of states): 45 to 53 s each on 16 vCPUs (AMD EPYC).", "Of these, the runs added for the analysis of the shells (methods run: r²SCAN) used 12 vCPU-minutes.", "Of these, the runs added for the analysis of the band edges (methods run: r²SCAN) used 14 vCPU-minutes.", "A calculation may also rest on runs that weren't added for it."]}}